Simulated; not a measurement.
{"formula": "SrAcCrO4", "space_group": "I4mm", "property": "magnetic ground state among collinear orders", "method": {"name": "r²SCAN+U (U = 1 eV on Cr)", "program": "dft", "known_error": "On oxides and halides with a U in our tests, it told rightly whether a magnet has a net moment or is an antiferromagnet in 158 of 184, missed measured ordered moments by 0.3 μB on average, and gave an order to 10 of 11 that really have none."}, "notes": ["The moments are spins alone, and a site's is that within a sphere whose radius is about 0.4 of its atom's shortest bond.", "The values with spin–orbit coupling rest on a further run, with no atom moved and the spins started along c. All the others leave it out.", "In our tests on oxides, the gap in r²SCAN with a U missed measured ones by 0.5 eV on average, and was about as often too wide as too narrow."], "caution": "Some of these results are doubtful; see the notes after them.", "structure": {"cell": {"a": 3.908, "c": 12.706}, "sites": [["Sr", "2a", 0, 0, 0], ["Cr", "2a", 0, 0, 0.3661], ["Ac", "2a", 0, 0, 0.7189], ["O", "2a", 0, 0, 0.1982], ["O", "2a", 0, 0, 0.5247], ["O", "4b", 0, 0.5, 0.3591]], "relaxed_in": "r²SCAN+U (U = 1 eV on Cr)", "starting_structure": "a calculated one, made by putting other elements into a structure from the Materials Project or the Crystallography Open Database and relaxing it with the learned potential PET-OMat"}, "values": {"magnetic_order": "antiferromagnetic", "kind_of_order_is_decided_in_this_method": true, "net_moment_μB_per_formula_unit": 0.0, "site_moments_μB": {"Cr": [2.35, -2.35]}, "with_spin_orbit": {"sizes_of_spin_moments_μB": {"Cr": 2.35}}, "without_it_on_the_same_k_points": {"sizes_of_spin_moments_μB": {"Cr": 2.35}}, "list_of_orders": [{"order": "the ground state's order (spins opposed in all of the Cr–Cr pairs at 3.92 Å and half at 6.93 Å)", "energy_meV_per_magnetic_atom": -72}, {"order": "spins opposed in half of the Cr–Cr pairs at 3.92 Å and half at 6.93 Å", "energy_meV_per_magnetic_atom": -38}, {"order": "parallel spins", "energy_meV_per_magnetic_atom": 0}, {"order": "spins opposed in none of the Cr–Cr pairs at 3.92 Å and all at 6.93 Å", "energy_meV_per_magnetic_atom": 0.5}]}, "ground_state": {"method": "r²SCAN+U", "program": "dft", "energy_above_hull_meV_per_atom": 0}, "notes_on_the_results": {"notes": ["By their coarse meshes of k-points, the list's energies can be several meV off.", "Spins are opposed in all of the Cr–Cr pairs at 3.91 Å and in none at 5.53 Å. The spins form alternating (110) layers, 2.8 Å apart. The pairs that O bridges at over 140° are Cr–O–Cr at 3.91 Å (175°), all opposed.", "This is the lowest state found from five collinear starts. The list's distances and energies, per Cr, are from rougher runs with fewer k-points, on the structure relaxed from parallel spins. With the two compared states relaxed and with the full k-points, this state lies 76 meV per Cr below parallel spins. The list leaves out the state without moments, which lies at +2617."]}}